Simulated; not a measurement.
{"formula": "V6O13", "space_group": "C2/m", "property": "relaxed structure and ground state", "method": {"name": "r²SCAN+D3", "program": "dft", "in_general": "The crystal is relaxed with density functional theory in a plane-wave PAW code, using r²SCAN+D3, with spin. That is r²SCAN, a meta-GGA functional, with the D3(BJ) correction for dispersion forces. DFT starts from a learned potential's guess (PET-MAD or PET-OMat) where that lies near the starting structure, and from the starting structure too where the guess goes far. A few collinear magnetic orders are tried wherever a moment survives, and the relaxation keeps the starting symmetry unless such an order lowers it. All this is at 0 K, for perfectly ordered crystals, without zero-point energy, spin–orbit coupling or a Hubbard U. D3 adds an attraction between pairs of atoms, whose strength goes by their elements and their numbers of neighbours. It is used with Becke–Johnson damping and without its three-body term. D4 has one, but its pair terms differ too, since they depend on charges and have other fitted numbers. In the binding between layers, chains or molecules, that difference outweighed the triples in about half of 38 crystals that we compared. For some elements the pairs' strength can change abruptly with the number of neighbours, which put steps of up to 75 meV per atom in the energies of their measured crystals as we scaled the cells. Such steps turned up with Cr, Mn, Fe, Co, Ni, Ge, Mo, Tc, Ru, Pd, In, Sn, W, Re, Tl and Pb, though seldom with some of them.", "caveats": ["The ground state's runs didn't search the filling of the open d or f shell, so a state of lower energy, perhaps with a gap, may have been missed."]}, "caution": "Some of these results are doubtful; see the notes after them.", "structure": {"cell": {"a": 11.84, "b": 3.649, "c": 10.098, "beta": 100.75}, "sites": [["V", "4i", 0.0878, 0, 0.6376], ["V", "4i", 0.1471, 0, -0.0007], ["V", "4i", 0.2102, 0, 0.363], ["O", "2a", 0, 0, 0], ["O", "4i", 0.063, 0, 0.4079], ["O", "4i", 0.1136, 0, 0.8038], ["O", "4i", 0.1766, 0, 0.198], ["O", "4i", 0.2515, 0, 0.5936], ["O", "4i", 0.3201, 0, 0.999], ["O", "4i", 0.3795, 0, 0.386]], "relaxed_in": "r²SCAN+D3", "starting_structure": "a measured one from the Crystallography Open Database", "before_relaxation": {"space_group": "C2/m", "cell": {"a": 11.922, "b": 3.68, "c": 10.138, "beta": 100.87}, "sites": [["V", "4i", 0.0874, 0, 0.6369], ["V", "4i", 0.1482, 0, 0.0004], ["V", "4i", 0.2132, 0, 0.3651], ["O", "2a", 0, 0, 0], ["O", "4i", 0.0626, 0, 0.4086], ["O", "4i", 0.114, 0, 0.8031], ["O", "4i", 0.1782, 0, 0.2006], ["O", "4i", 0.251, 0, 0.5923], ["O", "4i", 0.3212, 0, 0.9948], ["O", "4i", 0.3819, 0, 0.3878]]}}, "values": {"volume_Å3_per_atom": 11.28, "density_g_per_cm3": 3.98, "formation_energy_eV_per_atom": -2.579, "band_gap_eV": 0.0, "magnetic_order": "ferromagnetic", "net_spin_moment_μB_per_formula_unit": 4.0, "largest_atomic_spin_moment_μB": 0.74}, "measured": ["Measured at an unlisted temperature: a = 11.922 Å, b = 3.680 Å, c = 10.138 Å and β = 100.87° (Dernier, Materials Research Bulletin 9, 955, 1974; COD 1542187). The relaxed volume is 1.9% smaller. In the measured cell, the relaxed fractional coordinates put every atom within 0.05 Å of its measured place."], "notes_on_the_results": {"notes": ["Relaxed V₆O₁₃: space group C2/m, 19 atoms in the primitive cell, 11.28 Å³ per atom, 3.98 g/cm³", "Neighbours: V1 and V2 have 6 O at 1.65 to 2.28 Å [VO₆ octahedron, uneven bonds, angles 74 to 105°]. V3 has 6 O (1 at 1.64, 4 at 1.88 to 1.97 and 1 at 2.29 Å) [VO₆ octahedron, uneven bonds, angles 77 to 104°]. O1 has 2 V at 1.74 Å (180° apart). O2 has 3 V (1 at 1.76, 1 at 1.88 and 1 at 2.28 Å, the nearest two 151° apart). O3 and O4 have 2 V (1 at 1.64 to 1.65 and 1 at 1.94 to 1.97 Å) (176 to 179° apart). O5 has 4 V (2 at 1.91, 1 at 2.07 and 1 at 2.29 Å). O6 and O7 have 3 V at 1.86 to 2.05 Å. The shortest V–V distance is 3.01 Å.", "Formation energy: −2.579 eV per atom, from bcc V (space group Im-3m) and O₂ molecules.", "Magnetism: undecided, since the lowest states are too close to rank with confidence. One has opposed spins and no net moment, and the results here are for another, which is ferromagnetic, with a net moment of 4.00 μB per formula unit (μ₀M = 0.218 T). The pairs that O bridges at over 140° are V–O–V at 3.49 to 3.65 Å (145 to 180°). The moments within atomic spheres, whose radii are about 0.4 of each atom's shortest bond and so grow with it, are V1 0.35, V2 0.74, V3 0.55, O1 −0.14, O2 −0.08, O3 −0.06, O4 −0.08, O6 −0.07 μB.", "This is the lowest state found from 37 collinear starts. On the structure relaxed from parallel spins, rougher runs with fewer k-points give the states these energies in meV per V, by the share of pairs that are opposed: parallel, 0; none of V1–V3 at 3.01 Å, all of V1–V1 at 3.15 Å, none of V1–V2 at 3.59 Å and none of V2–V3 at 3.61 Å, +0.6; all of V1–V3 at 3.01 Å, none of V1–V1 at 3.15 Å, none of V1–V2 at 3.59 Å and none of V2–V3 at 3.61 Å, +8.1. With the full k-points, and relaxed only where that promised a gain, the best other state lies 0.9 meV per V higher. The list leaves out further states, from +8.5 up.", "Band gap (r²SCAN+D3): none, as the valence and conduction bands overlap, by at least 0.66 eV. The density of states at the Fermi level, averaged over about 0.1 eV, is 0.23 per eV per atom. Its spin polarisation is 100%, in favour of the majority spin. It is a half-metal: the minority spin has a gap of 2.58 eV, with the Fermi level 2.13 eV above the gap's lower edge."]}, "run_times": {"this_calculation": ["r²SCAN+D3 single point, 2 runs (19 atoms): 12 s (96 k-points, light settings) and 18 s (48 k-points, spin-polarised) on 4 vCPUs (AMD EPYC).", "r²SCAN+D3 single point, 35 runs (spin-polarised): from 6 s (19 atoms, 96 k-points, light settings) to 44 s (19 atoms, 432 k-points) on 16 vCPUs, summing to 8.6 min.", "r²SCAN+D3 relaxation, 3 runs (19 atoms, spin-polarised): from 19 s (200 k-points, 5 steps) to 45 s (200 k-points, 6 steps) on 16 vCPUs (AMD EPYC), summing to 1.7 min.", "r²SCAN+D3 single point, 5 runs (spin-polarised, light settings): from 10 s (19 atoms, 96 k-points) to 55 s (38 atoms, 48 k-points) on 16 vCPUs, summing to 2.2 min.", "r²SCAN+D3 single point with band energies, 4 runs (19 atoms, 432 k-points, spin-polarised): from 20 s (bands at 15 k-points) to 33 s (bands at 315 k-points) on 16 vCPUs (AMD EPYC), summing to 95 s.", "s-dftd3, D3 dispersion energies at several volumes (19 atoms): 1 s on 4 vCPUs (AMD EPYC).", "Together these used 3.8 vCPU-hours."]}}